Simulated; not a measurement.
{"formula": "FeNiP", "space_group": "P4/nmm", "property": "optical response and colour of a metal", "method": {"name": "r²SCAN", "program": "dft", "known_error": "In our tests on 21 metals, its reflectance near 633 nm missed the measured one by 4 percentage points in the median, but by 19 to 28 in copper, TiN and AuAl₂, and in an earlier test by 38 in VN."}, "notes": ["The spectrum is that of independent particles, without local fields or spin–orbit coupling. The free electrons' damping isn't calculated, but taken as 0.1 eV. The transitions between bands are smeared by 0.1 eV, and their lifetimes, which would smooth peaks and dips, are left out.", "A reflectance is a flat surface's at normal incidence, and the colour is that of its mirror reflection in daylight. They and ε are means over polarisations. The film is free-standing and has that mean ε, and the sunlight is AM1.5G. The sphere is far smaller than the wavelength, and a value for a range is a mean over photon energy. The dip is the lowest clear local minimum from 390 to 750 nm, and its place is only rough.", "These are the figures of the magnetic order that is given, and can change much with that order. The plasma energy and colour can be far off if the moments are false.", "The lowest plasmon is taken as the first energy at which ε₁ rises through zero with an ε₂ under 2, or under 5 if that zero is sharp. The strongest peak of energy loss can lie far higher. Over 8 eV ε₁ often grazes zero, so the plasmon can be many eV wide, and another zero could have counted. Its energy hasn't been tested against measurement.", "The remaining notes are on the crystal's structure and ground state.", "r²SCAN puts the magnetic metals Cr, Fe and Co too low in energy beside many of their compounds, so one that has been made can seem unstable, most of all where that element is among its competing phases.", "r²SCAN can give a metal moments that are too large, or that the real one lacks, and can choose the wrong order."], "caution": "The crystal's structure or ground state is in some doubt; see the notes after the results.", "structure": {"origin_choice": 2, "cell": {"a": 3.443, "c": 5.761}, "sites": [["Fe", "2c", 0.25, 0.25, 0.3648], ["Ni", "2a", 0.75, 0.25, 0], ["P", "2c", 0.25, 0.25, 0.7468]], "relaxed_in": "r²SCAN", "starting_structure": "a calculated one from the Alexandria database"}, "values": {"unscreened_plasma_energy_of_free_electrons_eV": 1.89, "least_unscreened_plasma_energy_over_polarisations_eV": 1.83, "polarisation_of_plasmon_and_onset": "none, as they are those of the mean ε", "lowest_plasmon_eV": 20.74, "interband_onset_eV": null, "reflectance_percent": {"450 nm": 49, "550 nm": 51, "633 nm": 58, "650 nm": 58}, "permittivity_at_633_nm": {"ε1": -1.4, "ε2": 24}, "dip_in_reflectance": {"wavelength_nm": 450, "reflectance_percent": 49}, "interband_ε2": {"0.5 eV": 30, "0.75 eV": 27, "1 eV": 32, "1.25 eV": 47, "1.5 eV": 40, "2 eV": 22, "3 eV": 17, "5 eV": 8.5}, "plasmonic_quality_−ε1/ε2_at_633_nm": 0.06, "colour_CIELAB": {"L*": 78, "a*": 3, "b*": 2, "C*": 3}, "sunlight_absorbed_by_an_opaque_piece_percent": 43, "daylight_through_a_10_nm_film_percent": 23, "width_of_hyperbolic_range_eV": 0.0, "absorption_of_a_small_sphere_in_water_um2_per_um3": {"400 to 700 nm": 14, "700 to 1350 nm": 3.3}, "mean_interband_ε2_from_800_to_2500_nm": 37}, "ground_state": {"method": "r²SCAN", "program": "dft", "energy_above_hull_meV_per_atom": 31, "magnetic_order": "antiferromagnetic"}, "notes_on_the_results": {"notes": ["The free electrons' plasma energy is 1.89 eV (1.8 across c and 2.0 along c). The mean ε₁ first rises through zero at 0.24 eV, but with an ε₂ of 57 that is too damped to count as a plasmon. The lowest zero that is sharp, or has little loss, is the plasmon at 20.74 eV.", "Up to 8 eV, the mean ε₂ of the transitions between bands has local peaks of 50 at 1.3 eV, 10 at 4.9 eV and 8.3 at 6.9 eV. It is already over 1 at 0.3 eV, the lowest energy that is looked at, so no onset is given. A clear window, in which it stays under 1 just above the plasmon, is looked for only where the plasmon lies under 5 eV.", "At 633 nm, by axis, ε is 1.9 + 23i across c and −8.0 + 25i along c. Depending on the polarisation, it reflects 54% across c and 64% along c, a contrast of 10 points.", "Between 0.5 and 5 eV, a small sphere of it in water absorbs with its most prominent peak at 3.76 eV, where its cross-section for each volume is 46 μm² per μm³ and ε is −1.2 + 7.5i for the polarisation that absorbs most. The sphere's plasmon needs ε₁ near −3.5 and a small ε₂.", "From 1.45 eV to 2.27 eV, ε₁ is negative for one polarisation and positive for another, and that is the widest of several such stretches. But to count as hyperbolic it has to be larger in size than ε₂ in both, and no such range is 0.05 eV wide. Within that stretch it comes nearest at 2.19 eV, where ε is 3.0 + 19i across c and −2.6 + 17i along c.", "The remaining notes are on the crystal's structure and ground state.", "The crystal lies 31 meV per atom above another structure of this formula, one built by analogy with a form of FeCoP, in space group Pnma.", "Another structure of this formula, one from the Materials Project in space group P-62m, lies 19 meV per atom below the crystal."]}, "run_times": {"this_property": ["r²SCAN single point with independent-particle optics (6 atoms, 1,176 k-points, 294-point k-mesh for the optics, 84 bands, k·p interpolation between the k-points, spin-polarised): 63 s on 4 vCPUs (AMD EPYC)."]}}